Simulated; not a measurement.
{"formula": "Ag3Pd3RhO8", "space_group": "P-1", "property": "magnetic ground state among collinear orders", "method": {"name": "r²SCAN", "program": "dft", "known_error": "On oxides and halides that come out as metals without a U in our tests, it told rightly whether a magnet has a net moment or is an antiferromagnet in 25 of 44, and gave moments to 32 of 38 that have no magnetic order. Its competing phases and elements may have used any of our builds. Put on one zero, their energies agreed within 0.13 meV per atom in nine of ten, but about one magnetic run in fifty ended in another state."}, "notes": ["The moments are spins alone, and a site's is that within a sphere whose radius is about 0.4 of its atom's shortest bond.", "A label such as Pd1 counts that element's sites, in the structure's order.", "The polarisation is averaged over about 0.1 eV.", "Without a U, r²SCAN can turn an insulating oxide or halide with moments into a metal.", "r²SCAN can give a metal moments that are too large, or that the real one lacks, and can choose the wrong order."], "caution": "Some of these results are doubtful; see the notes after them.", "structure": {"cell": {"a": 6.169, "b": 6.184, "c": 7.082, "alpha": 66.14, "beta": 65.86, "gamma": 61.3}, "sites": [["Ag", "1a", 0, 0, 0], ["Ag", "1c", 0, 0.5, 0], ["Ag", "1d", 0.5, 0, 0], ["Pd", "1b", 0, 0, 0.5], ["Pd", "1f", 0.5, 0, 0.5], ["Pd", "1g", 0, 0.5, 0.5], ["Rh", "1h", 0.5, 0.5, 0.5], ["O", "2i", 0.1186, 0.6183, 0.6606], ["O", "2i", 0.1286, 0.0831, 0.6705], ["O", "2i", 0.3781, 0.3765, 0.3479], ["O", "2i", 0.4166, 0.8707, 0.3288]], "relaxed_in": "r²SCAN", "starting_structure": "a calculated one from the Alexandria database"}, "values": {"magnetic_order": "ferrimagnetic", "kind_of_order_is_decided_in_this_method": false, "net_moment_μB_per_formula_unit": 0.94, "magnetisation_T": 0.052, "site_moments_μB": {"Pd1": [0.53, -0.53], "Pd3": 0.49, "O2": 0.12, "O4": [0.12, -0.12], "O1": [0.06, 0.01]}, "spin_polarisation_at_fermi_level_percent": 7, "list_of_orders": [{"order": "spins opposed in half of the Pd–Pd pairs at 6.16 Å and none at 7.08 Å (0.6 μB on only 1/3 of the Pd)", "energy_meV_per_magnetic_atom": -7.6}, {"order": "spins opposed in none of the Pd–Pd pairs at 6.16 Å and all at 7.08 Å (0.6 μB on only 1/3 of the Pd)", "energy_meV_per_magnetic_atom": -4.4}, {"order": "spins opposed in all of the Pd–Pd pairs at 6.16 Å and all at 7.08 Å (0.6 μB on only 1/3 of the Pd)", "energy_meV_per_magnetic_atom": -0.7}, {"order": "parallel spins (0.6 μB on only 1/3 of the Pd)", "energy_meV_per_magnetic_atom": 0}]}, "ground_state": {"method": "r²SCAN", "program": "dft", "energy_above_hull_meV_per_atom": 87}, "notes_on_the_results": {"notes": ["By their coarse meshes of k-points, the list's energies can be several meV off.", "The crystal's relaxation began in space group C2/m with 15 atoms in the primitive cell, and didn't keep that symmetry.", "The magnetic order is undecided, since the lowest states are too close to rank with confidence. One of them has opposed spins and no net moment, and the values are for another. Spins are opposed in half of the Pd1–Pd3 pairs at 3.09 Å.", "This is the lowest state found from 22 collinear starts. The list's distances and energies, per magnetic atom, are from rougher runs with fewer k-points, on the structure relaxed from parallel spins. The order that ends lowest has half at 3.08 Å, 1/4 at 6.16 Å and none at 7.08 Å opposed. With the two compared states relaxed and with the full k-points, this state lies 53 meV per magnetic atom below parallel spins. The list leaves out the state without moments, which lies at +65. The atoms that count as magnetic here are 2/3 of the Pd.", "This order ends lower than any in the list, after a relaxation that shifts atoms by up to 0.15 Å.", "The spins lie far apart for so large a coupling. So the final difference probably comes from a distortion or a state that only one of the orders reached.", "It isn't a half-metal: the minority spin has a gap of 0.19 eV, but the Fermi level lies 0.13 eV above it."]}}